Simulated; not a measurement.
{"subject": "Segregation of As in place of Si to the coincidence interface of tetragonal WSi2(110) with Ta-terminated WC-type TaN(0001)", "series": ["Guests in place of Si at the coincidence interface of tetragonal WSi2(110) with Ta-terminated WC-type TaN(0001), in which the guest changes", "As in place of Si at the interfaces of WSi2 (C11b), in which the other material or the faces that meet changes"], "method": "Plane-wave PAW r²SCAN, at a cutoff of 510 eV, with no spin–orbit coupling, zero-point energy or entropy. The periodic cell has 135 sites and one guest for every 0.71 nm² of the interface, 9.0 Å from its images. Its size is fixed, and its second interface, whose atoms are held, is 13.7 Å away across the WSi2. The learned potential PET-MAD proposed forms at the interface from 80 starts. r²SCAN relaxed 7 of those forms, mostly the likeliest to be lowest. The perfect crystal, in a cell of 81 sites, was searched likewise. Throughout, the perfect crystal included, the guest replaces one Si atom. It may prefer another sort of site, which isn't compared here. A guest beside a vacancy wasn't tried, and a large one may lie lower there. Nor was it tried on the sites of the TaN or inside that, where it may lie lower. Relaxations ran to 0.015 eV/Å, looser than the program's default, on 6 k-points with a Gaussian smearing of 0.25 eV. Each energy is a single point on 34 k-points, at a smearing of 0.15 eV, with a search for lower electronic states, extrapolated to no smearing. In those the program solves a few k-points and interpolates to the rest, which isn't its default, and the search's trials take a coarser mesh. The other cells' meshes are about as dense. The other methods are such single points on r²SCAN's lowest structures, scaled to their own volume of WSi2: PBEsol (480 eV, lengths × 0.9988) and RPBE (480 eV, lengths × 1.011). Neighbours are an element's atoms up to 1.25 times as far as its nearest. A segregation energy is a form's energy less that of the guest's lowest form in the perfect crystal, so a negative one means that the interface binds it. The perfect crystal's lowest form was also relaxed in r²SCAN in a cell of 432 sites. That changes its lowest energy by -0.05 eV in r²SCAN, -0.02 eV in PBEsol and -0.02 eV in RPBE, and the segregation energies count from there. Whether the guest would dissolve or precipitate isn't tested.", "known_errors": "In our tests on 6 cases at interfaces, twice the area moved the lowest segregation energy by 0.04 eV on average (8% of the mean size, and at most 0.11 eV), and the change in the work of separation by 0.07 eV on average (8% of the mean size, and at most 0.18 eV). Harder searches on other potentials found a form over 0.05 eV lower, in the bulk or at the interface, in none of 20 random cases, and on the faces in 4 of 20. None of those tests had a compound wire or SiO2. In MoSi2 and WSi2 a defect's energy can converge slowly with the cell's size. So a weak binding's sign may differ at a lower coverage. ", "lab_check": "Too few measurements could be compared to pass or fail our segregation energies at interfaces. Against the only one, a loosely measured enthalpy at Al's interface with Al₂O₃, r²SCAN bound the guest too weakly, by 57% of the measured size.", "clean_interface": {"method": "r²SCAN", "surface_cells_of_wire_and_partner": [4, 9], "angle_between_their_shortest_lattice_vectors_deg": 0.2, "wire_strain_percent": 0, "partner_principal_strains_percent": [3.1, 2.3], "wire_thickness_A": 13.7, "partner_thickness_A": 11.0, "wire_atoms_in_a_full_layer": 12, "wire_atoms_added_at_the_interface": 0, "wires_outer_layers": [{"atoms": 12, "spacing_from_the_partners_first_layer_A": 2.37}], "pairs_across_the_interface": {"Si-N": {"shortest_A": 3.71}, "Si-Ta": {"shortest_A": 2.53, "within_3.37_A": {"pairs_per_nm2": 26.8, "mean_A": 2.85}}, "W-N": {"shortest_A": 3.86}, "W-Ta": {"shortest_A": 2.58, "within_3.98_A": {"pairs_per_nm2": 24.0, "mean_A": 3.27}}}, "work_of_separation_J_m2": 4.76, "work_of_parting_one_layer_within_the_wire_J_m2": 4.04, "found_by": "learned potentials' searches over translations and the number of the wire's formula units, with the lowest forms relaxed in r²SCAN. The orientation and termination were chosen, and the interface was kept sharp."}, "in_the_perfect_crystal": [{"form": "in place of Si", "r²SCAN": {"site_without_the_guest": {"neighbours": "9 Si at a mean 2.88 Å and 5 W at a mean 2.61 Å", "Voronoi_volume_A3": 13.4}, "guest_to_neighbours_A": {"W": [2.61, 2.61, 2.61, 2.61, 2.62], "Si": [2.64, 2.68, 2.68, 2.68, 2.69, 3.22, 3.22, 3.23, 3.23]}, "guest_Voronoi_volume_A3": 13.9, "largest_move_of_the_host_A": 0.06, "guest_Bader_charge_e": -0.55}}], "at_the_interface": [{"form": "in place of Si, 1.4 Å from the plane", "such_places_per_nm2": 1.41, "r²SCAN": {"site_without_the_guest": {"neighbours": "4 W at a mean 2.58 Å, 6 Si at a mean 2.74 Å and 1 Ta at a mean 2.53 Å", "Voronoi_volume_A3": 13.4}, "guest_to_neighbours_A": {"Ta": [2.52], "W": [2.54, 2.55, 2.6, 2.71], "Si": [2.59, 2.64, 2.65, 2.73, 3.11, 3.17]}, "guest_Voronoi_volume_A3": 14.2, "largest_move_of_the_host_A": 0.09, "guest_Bader_charge_e": -0.73, "segregation_energy_eV": -0.38}}, {"form": "in place of Si, 1.4 Å from the plane", "such_places_per_nm2": 1.41, "r²SCAN": {"site_without_the_guest": {"neighbours": "4 W at a mean 2.58 Å, 6 Si at a mean 2.72 Å and 1 Ta at a mean 2.53 Å", "Voronoi_volume_A3": 13.3}, "guest_to_neighbours_A": {"W": [2.51, 2.58, 2.62, 2.69], "Ta": [2.52], "Si": [2.57, 2.6, 2.65, 2.74, 3.11, 3.14]}, "guest_Voronoi_volume_A3": 14.0, "largest_move_of_the_host_A": 0.09, "guest_Bader_charge_e": -0.77, "segregation_energy_eV": -0.38}}, {"form": "in place of Si, 3.4 Å from the plane", "such_places_per_nm2": 1.41, "r²SCAN": {"site_without_the_guest": {"neighbours": "5 W at a mean 2.61 Å and 5 Si at a mean 2.64 Å", "Voronoi_volume_A3": 13.6}, "guest_to_neighbours_A": {"W": [2.58, 2.61, 2.61, 2.62, 2.66], "Si": [2.65, 2.67, 2.67, 2.74, 2.8, 3.25, 3.25, 3.25]}, "guest_Voronoi_volume_A3": 14.1, "largest_move_of_the_host_A": 0.12, "guest_Bader_charge_e": -0.57, "segregation_energy_eV": -0.23}}, {"form": "in place of Si, 1.1 Å from the plane", "such_places_per_nm2": 1.41, "r²SCAN": {"site_without_the_guest": {"neighbours": "4 W at a mean 2.62 Å, 4 Si at a mean 2.64 Å and 2 Ta at a mean 2.77 Å", "Voronoi_volume_A3": 14.3}, "guest_to_neighbours_A": {"W": [2.59, 2.62, 2.62, 2.72], "Ta": [2.6, 3.0], "Si": [2.66, 2.69, 2.71, 2.71, 3.24, 3.29]}, "guest_Voronoi_volume_A3": 14.8, "largest_move_of_the_host_A": 0.1, "guest_Bader_charge_e": -0.68, "segregation_energy_eV": -0.21}}, {"form": "in place of Si, 1.1 Å from the plane", "such_places_per_nm2": 1.41, "r²SCAN": {"site_without_the_guest": {"neighbours": "4 Si at a mean 2.67 Å, 4 W at a mean 2.60 Å and 3 Ta at a mean 2.86 Å", "Voronoi_volume_A3": 14.0}, "guest_to_neighbours_A": {"W": [2.54, 2.57, 2.6, 2.75], "Si": [2.6, 2.72, 2.76, 2.83], "Ta": [2.69, 2.73, 3.16]}, "guest_Voronoi_volume_A3": 14.4, "largest_move_of_the_host_A": 0.08, "guest_Bader_charge_e": -0.79, "segregation_energy_eV": -0.17}}, {"form": "in place of Si, 1.1 Å from the plane (the roomiest site)", "such_places_per_nm2": 1.41, "r²SCAN": {"site_without_the_guest": {"neighbours": "4 Si at a mean 2.64 Å, 4 W at a mean 2.67 Å and 2 Ta at a mean 2.77 Å", "Voronoi_volume_A3": 14.6}, "guest_to_neighbours_A": {"Si": [2.57, 2.72, 2.75, 2.79], "W": [2.61, 2.67, 2.7, 2.81], "Ta": [2.64, 2.87, 3.24]}, "guest_Voronoi_volume_A3": 15.1, "largest_move_of_the_host_A": 0.08, "guest_Bader_charge_e": -0.7, "segregation_energy_eV": -0.14}}, {"form": "in place of Si, 3.5 Å from the plane (the tightest site)", "such_places_per_nm2": 1.41, "r²SCAN": {"site_without_the_guest": {"neighbours": "5 Si at a mean 2.58 Å and 5 W at a mean 2.60 Å", "Voronoi_volume_A3": 13.1}, "guest_to_neighbours_A": {"Si": [2.54, 2.62, 2.67, 2.67, 2.7], "W": [2.58, 2.59, 2.61, 2.61, 2.63]}, "guest_Voronoi_volume_A3": 13.6, "largest_move_of_the_host_A": 0.08, "guest_Bader_charge_e": -0.58, "segregation_energy_eV": 0.01}}], "lowest_form": {"segregation_energy_eV": {"r²SCAN": -0.38, "PBEsol": -0.42, "RPBE": -0.41}, "agreement": "The methods agree on the sign. In r²SCAN, PBEsol and RPBE the interface binds the guest. They span 0.04 eV, or 10% of the largest."}, "cohesion": {"method": "The cell is parted between its two materials by 13 Å of vacuum, with a dipole correction, and relaxed. The change in the work of separation is the guest's energy on the faces less that in its lowest form at the interface (Rice and Wang's measure), so a positive one strengthens it and a negative one embrittles it. This is ideal brittle parting, with no plasticity, and it matters only as far as the guest gathers there. r²SCAN relaxed 2 of the potential's forms on the faces. The two materials stay joined at the cell's second interface.", "lab_check": "This sort missed its lab check, of the sign of a guest's effect on adhesion. With the guest in the lowest form that counted on either face, r²SCAN (in some cases r²SCAN+rVV10) had the right sign in 12 of 13 cases where it lowers a measured adhesion, and in 6 of 11 where it raises one (3 of 11 before we found values on oxides' faces unsound, and stopped counting them). With the guest kept on the wire's face those were 9 of 13 and 9 of 11. Most of the measurements are loose, and a bare face can be far more reactive than a real one.", "doubts": ["Some of these results are doubtful; see the notes after them."], "with_the_guest_on_the_face_of_the_wire": {"form": "in place of Si, 1.2 Å beyond the outermost plane of the face of WSi2", "r²SCAN": {"site_without_the_guest": {"neighbours": "4 Si at a mean 2.62 Å and 4 W at a mean 2.62 Å"}, "guest_off_that_site_A": 1.43, "guest_to_neighbours_A": {"Si": [2.35], "W": [2.68, 2.68]}, "largest_move_of_the_host_A": 0.15, "guest_Bader_charge_e": -0.63, "change_in_work_function_eV": 0.26, "segregation_energy_eV": -1.28}, "change_in_work_of_separation_eV_per_guest": {"r²SCAN": -0.9, "PBEsol": -0.54, "RPBE": -0.94}, "at_this_coverage": {"r²SCAN": {"J_m2": -0.2, "percent_of_the_clean_work": -4.3}}, "agreement": "The methods agree on the sign. In r²SCAN, PBEsol and RPBE it lowers the work of this parting, which isn't the easiest. They span 0.40 eV, or 43% of the largest."}, "with_the_guest_on_the_face_of_the_other_material": {"form": "1.9 Å beyond the outermost plane of the face of TaN, with one Si site left empty on the other face", "r²SCAN": {"site_without_the_guest": {"neighbours": "4 Si at a mean 2.62 Å and 4 W at a mean 2.62 Å"}, "guest_to_neighbours_A": {"Ta": [2.59, 2.6, 2.63], "N": [3.34]}, "largest_move_of_the_host_A": 0.07, "guest_Bader_charge_e": -0.94, "change_in_work_function_eV": 0.19, "segregation_energy_eV": -2.8}, "change_in_work_of_separation_eV_per_guest": {"r²SCAN": -2.42, "PBEsol": -1.79, "RPBE": -2.34}, "at_this_coverage": {"r²SCAN": {"J_m2": -0.55, "percent_of_the_clean_work": -11.5}}, "agreement": "The methods agree on the sign. In r²SCAN, PBEsol and RPBE it lowers the work of separation of the interface. They span 0.63 eV, or 26% of the largest."}, "notes_on_the_results": {"doubts": ["In r²SCAN, on the faces, the cell without the guest is magnetic, which may be an artefact.", "The clean WSi2 parts more easily within itself, so this isn't where the joint would break, and its own atoms may also gain by staying on the other face."]}}, "structure": {"about": "The lowest form at the interface, relaxed in r²SCAN, in Å, from the guest outwards. The interface is normal to z.", "cell": [[9.029, 0.0, 0.0], [4.46, 7.851, 0.0], [-0.123, 0.212, 24.719]], "atoms": "As 0.00 0.00 0.00; Ta -0.17 -0.38 2.48; W -1.15 -0.71 -2.16; W 2.23 1.25 0.04; Si 1.12 0.63 -2.25; W -2.28 1.24 0.09; Si 2.24 -1.39 0.15; Si -2.24 -1.40 0.17; W -0.01 -2.71 0.09; Si -0.06 2.70 0.36; Si -1.17 1.93 -2.14; Si 1.12 -2.03 -2.16; Ta 1.42 2.23 2.53; Ta -1.66 2.23 2.58; Ta 2.98 -0.40 2.47; W 1.08 3.23 -2.16; Ta -3.20 -0.40 2.46; W 3.36 -0.69 -2.18; Si -3.41 0.60 -2.15; Si -1.13 -3.32 -2.15; Ta 1.40 -2.94 2.52; N 1.39 0.48 3.93; Ta -1.64 -2.96 2.49; N -1.63 0.48 3.94; Si 2.21 3.77 0.20; Si 3.33 1.90 -2.22; Si 4.44 0.04 0.20; Si -0.04 -0.06 -4.45; Si -2.29 3.82 0.26; N -0.10 -2.14 3.93; Si -3.40 -2.00 -2.15; N -0.13 3.05 4.02; Si -0.04 2.58 -4.42; Si 4.44 2.56 -0.11; W 2.22 1.26 -4.46; W -2.29 1.25 -4.43; Si 2.25 -1.36 -4.43; W -4.50 -2.54 0.07; Si -2.27 -1.36 -4.44; W -0.01 -2.67 -4.43; N 2.92 -2.14 3.96; Ta -0.11 -0.39 5.36; N -3.13 -2.14 3.96; Ta 4.43 2.26 2.41; N 2.89 3.12 3.94; N 4.41 0.49 3.93; Ta 1.39 2.22 5.38; Ta -1.63 2.22 5.40; Ta 2.90 -0.39 5.35; Ta -4.61 -3.14 2.60; Ta -3.11 -0.39 5.36; Si 2.19 3.87 -4.42; Si 4.48 -0.06 -4.43; Ta 1.42 -3.01 5.37; Ta -1.59 -3.00 5.37; Si 4.48 2.57 -4.44; W 5.61 3.22 -2.18; Si 1.10 0.60 -6.72; W -1.16 -0.71 -6.71; Si -5.63 -3.31 -2.12; W -4.52 -2.67 -4.43; N 1.40 0.48 6.78; N -1.62 0.48 6.80; Si -1.19 1.90 -6.69; Si 1.11 -2.02 -6.70; N -0.09 -2.14 6.80; Ta 4.39 2.23 5.35; N -0.13 3.10 6.82; W 1.07 3.21 -6.69; W 3.36 -0.71 -6.71; Si -3.42 0.60 -6.69; Si -1.13 -3.32 -6.70; N 2.92 -2.13 6.80; Ta -4.60 -3.01 5.40; Si 3.33 1.90 -6.73; N 5.88 3.11 3.97; N -3.09 -2.13 6.81; Si -3.42 -2.02 -6.71; N 2.89 3.11 6.80; N 4.41 0.49 6.78; Ta -0.10 -0.39 8.21; Ta 1.39 2.24 8.22; Ta 2.91 -0.38 8.20; Ta -1.62 2.23 8.26; Ta -3.11 -0.38 8.24; Ta 1.43 -3.00 8.23; Ta -1.58 -3.01 8.25; Si 6.72 3.87 -4.45; Si -0.03 -0.06 -9.00; Si -0.04 2.56 -8.92; W 5.59 3.22 -6.70; W -2.32 1.25 -8.95; W 2.22 1.24 -8.98; W -0.01 -2.66 -8.97; Si -2.29 -1.36 -8.99; Si -5.65 -3.31 -6.71; Si 2.24 -1.36 -9.02; N 5.89 3.10 6.81; Ta 4.40 2.23 8.23; N 1.36 0.51 9.57; N -1.61 0.47 9.67; N -0.07 -2.14 9.63; Ta -4.59 -3.01 8.25; Si -2.29 -4.00 -8.92; Si 4.48 -0.06 -9.00; Si 2.24 -3.98 -8.99; N -0.11 3.11 9.68; N 2.93 -2.12 9.64; Si 4.45 2.56 -8.99; N -3.08 -2.12 9.66; W -4.53 -2.69 -8.96; N 2.92 3.10 9.65; N 4.41 0.47 9.63; Ta -0.11 -0.41 11.03; Si -1.15 1.89 -11.03; W -1.18 -0.69 -11.23; Ta 2.80 -0.31 10.99; Ta 1.43 2.26 11.05; Ta -1.60 2.20 11.19; Si 1.13 0.56 -11.47; Ta -3.15 -0.46 11.13; Si -1.18 -3.36 -11.02; Si 1.06 -1.97 -11.37; Ta 1.48 -3.03 11.09; Ta -1.52 -3.00 11.18; W 1.02 3.19 -11.20; N 5.90 3.11 9.68; W 3.46 -0.78 -11.21; Si -3.40 0.68 -11.32; Si 3.23 1.93 -11.34; Si -3.36 -2.11 -11.32; Ta 4.42 2.18 11.10; Ta -4.55 -2.92 11.11; W 5.53 3.23 -11.22; Si -5.70 -3.39 -11.30"}, "run_times": ["relaxations with the learned potential PET-MAD, which propose the guest's sites, 3 runs (81 to 135 atoms): 41 to 272 s each on 16 vCPUs (AMD EPYC).", "r²SCAN relaxation, 12 runs (81 to 135 atoms): 53 to 882 s each on 8 vCPUs (AMD EPYC, AMD EPYC 9755, Intel Xeon).", "r²SCAN single point, with a search for lower electronic states, in the DFT code, 4 runs (81 atoms): 210 to 464 s each on 8 vCPUs (AMD EPYC, Intel Xeon).", "PBEsol stresses of the perfect crystal, for its lattice, in the DFT code (3 atoms): 22 s on 16 vCPUs (AMD EPYC).", "PBEsol single point, with a search for lower electronic states, in the DFT code, 4 runs (81 atoms): 87 to 503 s each on 8 vCPUs (AMD EPYC, Intel Xeon).", "RPBE stresses of the perfect crystal, for its lattice, in the DFT code (3 atoms): 25 s on 16 vCPUs (AMD EPYC).", "RPBE single point, with a search for lower electronic states, in the DFT code, 4 runs (81 atoms): 103 to 935 s each on 8 vCPUs (AMD EPYC, Intel Xeon).", "r²SCAN single point, with a search for lower electronic states, in the DFT code, 8 runs (135 atoms): 634 to 1,041 s each on 16 vCPUs (AMD EPYC, Intel Xeon).", "PBEsol single point, with a search for lower electronic states, in the DFT code (135 atoms): 345 s on 16 vCPUs (AMD EPYC).", "PBEsol single point, with a search for lower electronic states, in the DFT code, 2 runs (135 atoms): 25 to 65 s each on one H200.", "RPBE single point, with a search for lower electronic states, in the DFT code (135 atoms): 429 s on 16 vCPUs (Intel Xeon).", "RPBE single point, with a search for lower electronic states, in the DFT code, 2 runs (135 atoms): 36 to 62 s each on one H200.", "r²SCAN relaxation, in which at least one calculation stopped for want of memory, 4 runs: 607 to 1,815 s each on 8 vCPUs (AMD EPYC, Intel Xeon).", "r²SCAN relaxation (135 atoms): 15 s on one H200.", "r²SCAN relaxation (135 atoms): 420 s on 16 vCPUs (AMD EPYC).", "r²SCAN relaxation, 3 runs (135 to 432 atoms): 15 to 30 s each on one H100.", "r²SCAN single point, with a search for lower electronic states, in the DFT code (135 atoms): 140 s on one H200.", "r²SCAN single point, with a search for lower electronic states, in the DFT code, 4 runs (135 to 432 atoms): 49 to 172 s each on one H100.", "PBEsol single point, with a search for lower electronic states, in the DFT code, 4 runs (135 to 432 atoms): 25 to 75 s each on one H100.", "RPBE single point, with a search for lower electronic states, in the DFT code, 4 runs (135 to 432 atoms): 24 to 78 s each on one H100."]}